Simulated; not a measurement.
{"title": "SF₄ breaking its S–F bond, on bare α-Al₂O₃(1-102)", "sort": "an etchant's dissociation", "process": "chemical etching, by neutral molecules or atoms in a vacuum, with no ions, light or solvent", "equation": "the surface + SF₄(g) → F (on 1 Al) + SF₃ (on 1 O)", "notation": "A star marks an atom that is bound to the rest of the solid, a dot a dangling bond, and (g) one molecule or atom in the gas.", "surface": "bare α-Al₂O₃(1-102).", "molecules": ["SF₄, sulfur tetrafluoride"], "series": [{"series": "A molecule breaks one of its bonds on a bare surface (the surface: bare α-Al₂O₃(1-102))", "what_changes": "the etchant", "here": "SF₄"}, {"series": "A molecule breaks one of its bonds on a bare surface (the etchant: SF₄)", "what_changes": "the surface and its site", "here": "bare α-Al₂O₃(1-102)"}], "method": {"slab": "The slab was cut from the bulk crystal, with 3 layers of five planes, of which the lowest is held. Its back is bare and relaxed. For this record DFT relaxed all but the 50 held atoms of the slab's 150 (Al₆₀O₉₀), in a periodic cell of 10.80 by 11.29 Å at 87° (1.22 nm²) that is 27.5 Å high. The cell's sides and the held atoms' places were set beforehand, with our DFT code, another plane-wave PAW code.", "dft": "Plane-wave PAW DFT in VASP 6.6.1, with a cutoff of 500 eV, the Γ point alone, Gaussian smearing of 0.01 eV and a dipole correction. Each gas is one molecule in a box, at the same cutoff. The PAW datasets are VASP's Al, F_GW_new, O_GW_new and S_h, whose projectors are applied in real space on slabs. Structures were converged on r²SCAN+rVV10's own forces, to 0.03 eV/Å unless a doubt says otherwise, by our optimiser, in which a learned potential only chooses the next point. Each energy is then a single point from a fresh start, with its total moment held at a whole number. Where a closed shell on a slab had orbitals that polarise easily, or a narrow gap, a start with opposed moments was tried too, and a triplet if that won, if the gap was narrow or, in r²SCAN+rVV10, if one atom had filled and empty levels close together. A molecule with a small gap was tried at other total moments. Other methods began from r²SCAN+rVV10's moments, and on a slab kept an open shell's total. The lowest state is given, and that search can miss a lower one. The values in HSE06-D3(BJ), rev-vdW-DF2 and RPBE are such single points on r²SCAN+rVV10's structures, and not those methods' own minima or saddles. RPBE has no dispersion term, so can put a state that dispersion binds, as it does a large adsorbed molecule, far too high. Short launches in RPBE start each run, seed its spins, and print the charges of r²SCAN+rVV10's orbitals, which they then hold still. Their energies and forces, of which VASP can warn, aren't used. HSE06's exact exchange is on VASP's coarser grid (PRECFOCK = Fast), which by an estimate puts about 1% of such cases off by 0.02 to 0.05 eV, or over 10% of a small value.", "search": "Paths were searched with the potential PET-MAD (PET-MAD-S 1.6, learned from r²SCAN without spin), with D3(BJ) added. From 6 choices of reacting atoms it relaxed 107 poses with the bonds half made, tried to climb from 16 of them to saddles, and drove the bonds from 10 other starts, and found 12 paths, repeats included. One of the lowest paths was then tried in DFT. A lower path, or another reaction altogether, may exist. Any barrier between the gas and the path's start wasn't searched for in DFT. Beside those counts, a second search from 35 new starts, with another learned potential, offered DFT one further path. The lowest product was also sought by a second search, from new starts.", "zero_point_terms": "They are harmonic, from the vibrations of 15 atoms at and around the reacting bonds, with all the others held. DFT's are from central differences of 0.03 Å, which soften the turning of an X–H, so that a free H₂'s or HF's reads up to about 200i cm⁻¹. "}, "known_errors": ["This sort of step hasn't been checked against measurements. Where 17 saddles from the same search were set against experiments, mostly for small molecules on silicon and metals, r²SCAN+rVV10's energy from the gas was off by 0.38 eV on average (70% of their mean size), and too low in 16. These checks, and any counts of repeated searches, are from calculations in our DFT code, another code. The quickest 26 of 28 steps that were searched afresh in both codes had the same sort of outcome, though in one a search found only a part of the path. Their r²SCAN+rVV10 barriers and other energies differed by a mean 0.018 eV (under 2%), and by at most 0.05 eV but for two reaction energies (0.13 and 0.28 eV), whose searches probably found different products. The other 2 weren't compared.", "In a random 44 steps with a whole barrier, a harder search from another seed moved that by a mean 0.04 eV (3%), and lowered no highest saddle by over 0.05 eV, but in two it found only a barrier 0.3 or 0.5 eV (5 or 48%) higher. Of eight with a partial or stray path, it lowered one by 1.05 eV (75% of those barriers' mean). Of 11 with no barrier, it gave a saddle in one. ", "Energies are electronic ones, extrapolated to no smearing, with no zero-point, thermal or entropy terms and no spin–orbit coupling. They hold for this slab and coverage, and the slab's size wasn't varied for this case."], "reacting_bonds": {"mechanism_searched": "One S–F bond parts. The halves were drawn towards open atoms of the surface, but are free to end anywhere, or to part further.", "site_and_mechanism": "with F drawn to Al and S to O", "bonds_to_break": ["F154–S151"], "pairs_that_the_search_drew_together": ["Al131–F154", "O143–S151"]}, "outcome": "No barrier was found along this path. DFT followed it downhill to the reacted state. It starts 0.28 eV below the reactants apart, with the gas's nearest atom 3.3 Å from one of the surface's. ", "values": [{"quantity": "barrier from the path's start to its end", "definition": "No saddle was found, in r²SCAN+rVV10. The other methods didn't test that.", "eV": {"r²SCAN+rVV10": 0.0}}, {"quantity": "reaction energy", "definition": "The energy of the path's end less that of the reactants apart. It's negative where the step releases energy. The product is the minimum in which this path ends, and may not be the lowest.", "eV": {"r²SCAN+rVV10": -1.89, "HSE06-D3(BJ)": -1.7, "rev-vdW-DF2": -1.73, "RPBE": -0.81}, "agreement": "The slab's 3 methods with dispersion agree on the sign, and span 0.19 eV, or 10% of r²SCAN+rVV10's value. RPBE, without dispersion, has the same sign as r²SCAN+rVV10.", "zero_point_term_to_add_eV": {"r²SCAN+rVV10": 0.01}}], "states": {"about": "All of these are r²SCAN+rVV10's, unless a key names another method. An atom's number is its place in the cell, and a bonded neighbour is any atom within about 1.3 times the sum of the covalent radii, which at a saddle can be a mere contact. Energies count from the surface before the step, with any arriving gas far away. A slab's gap and edges are those of the whole thin slab at its k-points, surface states and underside included, so they aren't the material's own. Where a molecule has no bound empty level, its LUMO is a state of its box. The dipole is the whole cell's, and is positive where its positive end is on top. Bader's charges are from VASP's smooth valence density, in basins that critic2 found, and in tests lay up to 0.23 e from those of our DFT code (about 6% of Si's, and 10% of H's). ", "in_order": [{"state": "the surface before the step", "is": "a minimum", "bonded_neighbours_Å": {"Al131": "O141 1.77, O146 1.83, O101 1.87, O121 1.89, O126 1.98", "O143": "Al133 1.77, Al138 1.83, Al113 1.93"}, "bader_charges_e": {"Al131": 2.49, "O143": -1.65}, "gap_eV": {"r²SCAN+rVV10": 4.77, "HSE06-D3(BJ)": 5.75}, "band_edges_from_the_vacuum_eV": {"r²SCAN+rVV10": {"highest_filled": -6.57, "lowest_empty": -1.81}, "HSE06-D3(BJ)": {"highest_filled": -7.39, "lowest_empty": -1.64}}, "dipole_e_Å": -0.01}, {"state": "the arriving gas", "is": "a molecule of SF₄", "lengths_Å": {"F154–S151": 1.67}, "bonded_neighbours_Å": {"S151": "F152 1.56, F153 1.56, F154 1.67, F155 1.67", "F154": "S151 1.67"}, "bader_charges_e": {"S151": 2.6, "F154": -0.65}, "homo_lumo_gap_eV": {"r²SCAN+rVV10": 5.7, "HSE06-D3(BJ)": 7.05}}, {"state": "the path's start", "is": "no minimum, but the point from which DFT's free relaxation began, as the potential's search placed it", "energy_eV": -0.28, "lengths_Å": {"F154–S151": 1.69, "Al131–F154": 3.34, "O143–S151": 3.62}}, {"state": "the path's end", "is": "a minimum", "energy_eV": -1.89, "lengths_Å": {"F154–S151": 2.2, "Al131–F154": 1.74, "O143–S151": 1.9}, "bonded_neighbours_Å": {"Al131": "F154 1.74, O141 1.78, O146 1.84, O121 2.02, O126 2.09, O101 2.13", "O143": "Al133 1.85, Al138 1.96, Al113 2.09, S151 1.90", "S151": "F153 1.58, F155 1.62, F152 1.63, O143 1.90", "F154": "Al131 1.74"}, "bader_charges_e": {"Al131": 2.52, "O143": -1.42, "S151": 2.41, "F154": -0.79, "sum over the atoms from the gas": -0.33}, "gap_eV": {"r²SCAN+rVV10": 3.95, "HSE06-D3(BJ)": 5.23}, "dipole_e_Å": -0.28}]}, "structures": {"about": "Positions in Å of the reacting groups and the atoms that hold them, with the vacuum along +z. The minima and saddles are r²SCAN+rVV10's. The slab is periodic in its plane, so two bonded atoms may be printed a cell apart.", "the path's start": "O101 2.37 0.94 12.87; Al113 5.44 0.13 13.31; O121 4.72 1.79 14.08; O126 3.96 -0.71 14.08; Al131 3.08 1.00 14.61; Al133 7.26 -1.26 14.59; Al138 6.62 2.00 14.59; O141 2.20 2.48 14.99; O143 6.39 0.23 15.01; O146 1.73 -0.18 15.00; S151 5.13 -0.15 18.39; F152 4.24 -0.46 19.63; F153 5.86 1.14 18.87; F154 3.89 0.86 17.85; F155 6.35 -1.03 19.10", "the path's end": "O101 2.40 0.92 12.89; Al113 5.38 0.13 13.27; O121 4.77 1.78 14.07; O126 3.98 -0.73 14.09; Al131 3.11 0.99 14.90; Al133 7.33 -1.33 14.53; Al138 6.61 2.07 14.55; O141 2.17 2.50 14.99; O143 6.42 0.19 15.07; O146 1.70 -0.18 15.00; S151 5.80 -0.17 16.83; F152 5.49 -0.30 18.43; F153 6.20 1.34 17.09; F154 3.87 0.82 16.46; F155 7.28 -0.76 17.08"}, "run_times": ["search for the step's paths with the learned potential PET-MAD and D3(BJ) (155 atoms): 1,546 s on 16 vCPUs (AMD EPYC).", "starts for a second search with the learned potential PET-MAD and D3(BJ) (155 atoms): 536 s on 8 vCPUs (AMD EPYC).", "searches for saddles and their ends with a learned potential, and not DFT (155 atoms): 20 s on one shared H100.", "single points on a second search's paths with the learned potential PET-MAD and D3(BJ) (155 atoms): 75 s on 4 vCPUs (Intel Xeon).", "r²SCAN+rVV10 relaxation in VASP, with the learned potential PET-MAD choosing the steps, 8 runs (150 to 155 atoms): 312 to 8,554 s each on 32 vCPUs (AMD EPYC, Intel Xeon).", "r²SCAN+rVV10 single point in VASP, after a rough start in RPBE, 10 runs (150 to 155 atoms): 230 to 367 s each on 32 vCPUs (AMD EPYC, Intel Xeon).", "r²SCAN+rVV10 relaxation of a molecule in VASP, with the learned potential PET-MAD choosing the steps (5 atoms): 310 s on 8 vCPUs (AMD EPYC).", "r²SCAN+rVV10 single point of a molecule in VASP, after a rough start in RPBE (5 atoms): 101 s on 8 vCPUs (AMD EPYC).", "r²SCAN+rVV10 search for saddles and their ends in VASP, with the learned potential PET-MAD choosing the steps (155 atoms): 1,594 s on 32 vCPUs (AMD EPYC).", "search for the lowest product with the learned potential PET-MAD and D3(BJ) (155 atoms): 536 s on 16 vCPUs (AMD EPYC).", "first guesses at the step's saddles with the learned potential PET-MAD and D3(BJ) (155 atoms): 248 s on 16 vCPUs (Intel Xeon).", "relaxations with a learned potential, and not DFT (155 atoms): 67 s on one shared H100.", "checks of the proposed structures with the learned potential PET-MAD and D3(BJ) (155 atoms): 25 s on 8 vCPUs (AMD EPYC).", "rev-vdW-DF2 single point of a molecule in VASP, after a rough start in RPBE (5 atoms): 42 s on 8 vCPUs (AMD EPYC).", "RPBE single point of a molecule in VASP, after a rough start in RPBE (5 atoms): 24 s on 8 vCPUs (AMD EPYC).", "HSE06-D3(BJ) single point of a molecule in VASP, after a rough start in RPBE (5 atoms): 31 s on 8 vCPUs (AMD EPYC).", "rev-vdW-DF2 single point in VASP, after a rough start in RPBE, 2 runs (150 to 155 atoms): 301 to 547 s each on 16 vCPUs (AMD EPYC, Intel Xeon).", "RPBE single point in VASP, after a rough start in RPBE, 2 runs (150 to 155 atoms): 250 to 435 s each on 16 vCPUs (AMD EPYC, Intel Xeon).", "HSE06-D3(BJ) single point in VASP, after a rough start in RPBE, 2 runs (150 to 155 atoms): 560 to 890 s each on 32 vCPUs (AMD EPYC, Intel Xeon).", "r²SCAN+rVV10 force constants by finite differences in VASP, 2 runs (150 to 155 atoms): 7,058 to 8,207 s each on 32 vCPUs (AMD EPYC, Intel Xeon).", "r²SCAN+rVV10 force constants by finite differences in VASP (5 atoms): 965 s on 8 vCPUs (Intel Xeon)."]}